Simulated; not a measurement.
{"material": "amorphous In₅₁Zn₄₉ oxide", "nominal_atomic_percent": {"In": 22.62, "O": 55.65, "Zn": 21.73}, "how_its_cells_were_made": "The learned potential PET-MAD-S 1.6 cooled 6 melts of about 97 atoms (starting temperature 2900 to 3500 K) at 63 to 210 K/ps, with its pressure corrected to DFT's, to 45% of their starting temperature, and then to 300 K in a few ps. VASP, in r²SCAN+rVV10 without spin, then relaxed each glass's atoms and volume at 0 K. Springs kept the hot anions from pairing. So fast a quench leaves more disorder than a real glass has, and the composition may really crystallise or unmix.", "cell": "Number 6 of 6. One cell's values scatter about the glass's.", "atoms_in_the_cell": {"In": 22, "O": 54, "Zn": 21}, "structure": {"method": "A learned potential's quench, last relaxed in r²SCAN+rVV10 by our DFT code.", "cubic_cell_side_angstrom": 10.778, "positions_angstrom": {"In": [[5.84, 5.78, 3.15], [1.03, 3.69, 7.37], [6.28, 8.02, 0.82], [6.0, 0.95, 7.99], [2.44, 0.94, 7.9], [3.0, 8.49, 1.12], [8.98, 9.36, 4.96], [6.43, 3.71, 10.58], [9.18, 6.05, 2.72], [1.24, 1.22, 4.77], [4.6, 0.32, 0.31], [4.08, 6.01, 6.07], [2.6, 5.98, 3.15], [4.19, 2.73, 5.15], [1.47, 6.96, 8.47], [8.1, 9.12, 8.18], [9.48, 1.42, 7.72], [7.86, 0.46, 0.33], [4.38, 8.92, 8.5], [0.28, 6.42, 5.26], [10.77, 8.85, 2.28], [9.15, 3.43, 5.17]], "O": [[4.85, 4.15, 6.61], [8.07, 5.04, 4.24], [10.1, 3.16, 8.7], [6.14, 1.7, 0.44], [1.42, 9.91, 0.89], [8.69, 2.21, 1.15], [3.83, 10.26, 2.2], [2.77, 2.42, 3.66], [7.51, 5.4, 7.51], [2.43, 2.94, 8.94], [0.39, 7.85, 6.73], [5.03, 5.15, 9.79], [0.64, 1.66, 2.72], [2.89, 4.52, 1.59], [2.39, 8.81, 8.05], [10.11, 7.04, 1.14], [5.92, 4.07, 1.88], [8.21, 4.71, 10.25], [7.86, 2.37, 6.57], [4.13, 4.9, 4.12], [2.44, 2.39, 6.37], [1.92, 10.54, 6.07], [10.63, 2.2, 6.0], [5.27, 1.23, 6.1], [7.33, 6.81, 2.11], [10.45, 10.3, 3.85], [4.53, 6.96, 1.78], [4.15, 0.3, 8.94], [9.55, 10.28, 1.12], [0.45, 5.12, 3.51], [7.33, 7.7, 9.74], [6.12, 9.64, 7.51], [7.9, 0.44, 9.01], [9.32, 10.33, 6.79], [0.53, 0.47, 8.69], [0.47, 3.95, 0.73], [9.83, 7.62, 3.97], [3.23, 1.85, 0.83], [6.51, 10.0, 1.37], [4.89, 7.13, 7.63], [10.23, 4.88, 6.39], [5.8, 2.85, 8.75], [1.75, 7.74, 2.57], [8.06, 8.01, 6.32], [10.58, 6.01, 9.29], [8.39, 1.97, 3.84], [2.44, 6.99, 5.11], [5.55, 1.8, 3.43], [9.92, 8.85, 9.25], [6.93, 10.03, 4.48], [2.39, 5.35, 7.48], [2.28, 6.86, 10.51], [5.79, 6.93, 4.98], [4.6, 8.92, 10.55]], "Zn": [[2.18, 0.66, 2.01], [6.28, 6.32, 8.73], [1.18, 3.5, 2.6], [9.19, 4.94, 8.39], [4.02, 3.97, 8.43], [0.05, 10.24, 10.34], [9.63, 1.0, 2.59], [5.59, 10.6, 3.08], [6.2, 8.68, 5.75], [2.08, 3.15, 0.01], [0.23, 9.57, 7.62], [9.22, 7.19, 10.18], [7.11, 2.6, 2.45], [0.71, 5.83, 0.34], [4.19, 2.97, 2.24], [2.12, 8.69, 5.95], [3.8, 5.73, 0.32], [9.6, 3.4, 10.68], [6.64, 3.72, 7.21], [6.92, 1.21, 5.02], [7.56, 6.24, 5.76]]}}, "density": {"method": "The volume that VASP's r²SCAN+rVV10 gave after the learned potential's quench.", "known_error": "It was 4% from the measured density (root mean square) in 45 oxide glasses and dense films.", "g_per_cm3": 6.32}, "thermal_conductivity": {"method": "Calculated by the harmonic theory of Allen and Feldman, in r²SCAN+rVV10 without spin, by our plane-wave PAW DFT code. That relaxed the cell's atoms again at its volume, to 0.003 eV/Å, and found its force constants by perturbation theory, at 500 eV and Γ. They were interpolated to 4×4×4 wavevectors, with the long-ranged forces of the Born charges. A mode's diffusivity sums its couplings to the others by the heat flux, and we gave that sum's delta function a Gaussian's standard deviation of 0.97 meV, which is four spacings of the lower half of the modes. The modes have Bose–Einstein statistics, and the structure is frozen at every temperature. Anharmonicity, the long free paths of sound waves, any electrons' heat and a film's interfaces are left out.", "known_error": "It usually reads low, and it failed its check on films. For about 55 bulk oxide glasses at room temperature, it gave a median 0.8 of the measured value, and 0.65 to 1.1 for eight in ten. About a quarter of those were measured as diffusivities, which we multiplied by our own heat capacities. For 19 oxide and nitride films the median was 0.8 too, but that range was 0.5 to 1.6, and it predicted the changes between one laboratory's films no better than assuming none. In–Zn and In–Ga–Zn oxides read 0.45 to 0.75, and no oxide of Hf or Zr could be checked. Other temperatures are nearly unchecked, and the cold values can be much lower still, as Si₃N₄'s was at 100 K.", "cautions": ["Some of these results are doubtful; see the notes after them."], "at_300_k_w_per_m_k": 0.824, "along_x_y_and_z_at_300_k_w_per_m_k": [0.842, 0.826, 0.804], "by_temperature_w_per_m_k": {"100 K": 0.479, "150 K": 0.622, "200 K": 0.718, "250 K": 0.781, "300 K": 0.824, "400 K": 0.874, "500 K": 0.901, "600 K": 0.916}, "notes_on_the_results": {"cautions": ["In this cell, the Bragg reflections are near or over our limit for a glass, so there may be some crystalline order."]}}, "dielectric_response": {"method": "Perturbation theory in r²SCAN+rVV10 by our DFT code, on a shifted 2×2×2 mesh, with the ions' part from the harmonic modes at Γ. One soft mode can dominate that part in a cell.", "known_error": "These weren't themselves checked against measurements. In 356 oxide cells both constants were a median 2% above those of a method in VASP, whose static constant erred by about 25% against measured oxides. That one was 1.6 to 1.8 times too high for five of nine films with much La or Zr, and only 0.4 to 0.6 of the four highest measured constants, those of Nb₂O₅, SrTa₂O₆, LaLuO₃ and a bismuth borate.", "electronic_dielectric_constant": 4.52, "static_dielectric_constant": 14.0, "mean_born_charges_e": {"In": 3.2, "O": -2.13, "Zn": 2.12}}, "notes_on_the_results": {"remarks": ["2 of the 6 melts showed Bragg peaks at first, and ended amorphous only when cooled again, faster."]}, "run_times": ["r²SCAN+rVV10 relaxation, perturbation theory with a field and Allen–Feldman sums in our DFT code (97 atoms): 660 s on 16 vCPUs (AMD EPYC)."]}